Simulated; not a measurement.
{"material": "an amorphous solid of 48.8% N, 51.2% Si by atoms, at 3.1 g/cm³", "nominal_atomic_percent": {"N": 48.8, "Si": 51.2}, "how_its_cells_were_made": "Learned potentials (NEPs) cooled 6 melts of about 98 atoms (starting temperature 3600 to 4400 K) at 25 to 430 K/ps, at the stated density. Of several coolings of each, the amorphous one of lowest energy was annealed by the learned potential PET-MAD. The amorphous ones were 4 from NEP89 and 2 from the NEP fitted to PBEsol. VASP, in r²SCAN+rVV10 without spin, then relaxed each glass's atoms at 0 K. Springs hindered gas molecules from forming while it was hot. The density is an input. So fast a quench leaves far more dangling bonds than a real film has, and the composition may really crystallise or unmix.", "cell": "Number 4 of 6. One cell's values scatter about the glass's.", "atoms_in_the_cell": {"N": 48, "Si": 51}, "structure": {"method": "A learned potential's quench, last relaxed in r²SCAN+rVV10 by our DFT code.", "cubic_cell_side_angstrom": 10.408, "positions_angstrom": {"N": [[3.53, 8.24, 3.71], [9.76, 7.15, 5.29], [3.87, 3.77, 7.93], [3.73, 2.62, 2.42], [9.67, 2.34, 6.85], [8.49, 3.95, 4.91], [3.7, 8.87, 6.62], [4.02, 0.99, 7.47], [4.01, 4.52, 0.21], [6.14, 2.7, 1.13], [3.94, 1.75, 10.08], [3.79, 7.39, 0.96], [1.72, 5.53, 1.56], [1.56, 0.89, 2.81], [5.89, 8.75, 5.15], [1.8, 6.9, 6.72], [9.65, 6.6, 2.35], [3.23, 3.99, 4.93], [3.98, 9.34, 9.45], [3.73, 10.2, 1.73], [8.5, 5.7, 10.3], [5.99, 4.16, 6.32], [3.94, 0.48, 4.51], [0.54, 4.94, 9.23], [0.45, 9.87, 5.2], [8.42, 8.94, 6.27], [6.41, 5.58, 1.53], [8.73, 9.24, 3.48], [9.38, 1.49, 3.72], [6.19, 9.51, 7.96], [9.56, 7.05, 8.0], [1.65, 2.4, 8.31], [1.67, 6.36, 4.08], [8.4, 3.86, 2.26], [4.34, 6.45, 5.55], [6.16, 7.6, 9.98], [1.39, 1.99, 5.34], [0.58, 3.67, 3.35], [6.17, 5.07, 8.98], [4.02, 6.65, 8.49], [8.53, 4.67, 7.61], [5.91, 3.76, 3.65], [7.03, 6.61, 6.53], [1.27, 2.83, 0.64], [3.97, 5.47, 2.88], [6.14, 0.04, 0.26], [1.41, 8.3, 2.01], [0.55, 4.6, 5.91]], "Si": [[1.51, 3.63, 4.84], [1.01, 1.15, 1.15], [3.39, 5.74, 1.28], [8.83, 2.41, 9.61], [6.03, 6.99, 5.09], [6.91, 1.24, 5.61], [4.43, 0.15, 0.2], [6.72, 4.01, 2.13], [4.45, 9.79, 7.85], [6.81, 6.02, 10.31], [4.44, 7.71, 9.82], [4.23, 9.2, 4.92], [0.85, 1.7, 6.96], [4.57, 1.42, 5.86], [8.27, 1.55, 7.56], [4.44, 4.99, 8.97], [8.61, 7.28, 6.6], [9.17, 0.78, 0.82], [0.78, 8.24, 0.35], [1.52, 6.36, 9.74], [9.24, 5.16, 1.39], [3.47, 7.16, 6.9], [9.32, 3.22, 3.56], [0.64, 3.22, 9.46], [6.96, 1.15, 1.32], [0.81, 4.11, 1.68], [1.44, 10.14, 9.61], [6.85, 9.5, 6.36], [3.35, 2.19, 8.51], [6.27, 7.03, 2.7], [4.43, 2.92, 0.82], [6.86, 3.48, 5.03], [4.19, 3.91, 3.49], [7.96, 0.44, 3.49], [3.29, 0.98, 2.94], [8.89, 8.96, 0.24], [3.13, 8.6, 2.08], [0.94, 6.74, 2.58], [0.8, 7.71, 7.94], [9.4, 5.56, 8.83], [9.53, 8.84, 4.95], [0.8, 6.27, 5.51], [0.81, 9.87, 7.04], [3.39, 6.55, 4.1], [8.4, 7.84, 2.48], [9.44, 3.94, 6.35], [0.58, 0.9, 4.23], [4.33, 3.65, 6.28], [6.82, 9.16, 9.62], [6.88, 5.13, 7.42], [9.56, 0.08, 8.83]]}}, "density": {"method": "It's an input.", "g_per_cm3": 3.1}, "pressure": {"method": "The static pressure at that density, in r²SCAN+rVV10 by our DFT code.", "known_error": "It was within 1.5 GPa of VASP's in 19 films. It depends on the quench, and isn't a prediction of a deposited film's stress.", "gpa": 4.6}, "thermal_conductivity": {"method": "Calculated by the harmonic theory of Allen and Feldman, in r²SCAN+rVV10 without spin, by our plane-wave PAW DFT code. That relaxed the cell's atoms again at its volume, to 0.003 eV/Å, and found its force constants by perturbation theory, at 500 eV and the k-point (¼, ¼, ¼). They were interpolated to 4×4×4 wavevectors. The long-ranged forces of the Born charges are left out in this cell, where the filled and empty levels at that k-point, which may be a defect's, lie within 0.5 eV, and the levels there are smeared by 0.05 eV. A mode's diffusivity sums its couplings to the others by the heat flux, and we gave that sum's delta function a Gaussian's standard deviation of 1.7 meV, which is four spacings of the lower half of the modes. The modes have Bose–Einstein statistics, and the structure is frozen at every temperature. Anharmonicity, the long free paths of sound waves, any electrons' heat and a film's interfaces are left out.", "known_error": "It failed its check, and can read far too low. For 17 films of silicon nitride, silicon and carbon at room temperature, it gave a median 0.7 of the measured value, and 0.4 to 1.0 for eight in ten. It told them apart no better than one constant does. Hydrogenated silicon came out at a third of the measured value, and a bulk diamond-like carbon at under a tenth. Three carbon films read 0.8 to 1.5 at room temperature, and 0.4 to 0.9 at 100 K.", "cautions": ["Some of these results are doubtful; see the notes after them."], "at_300_k_w_per_m_k": 1.31, "along_x_y_and_z_at_300_k_w_per_m_k": [1.18, 1.33, 1.42], "by_temperature_w_per_m_k": {"100 K": 0.507, "150 K": 0.808, "200 K": 1.03, "250 K": 1.19, "300 K": 1.31, "400 K": 1.46, "500 K": 1.55, "600 K": 1.6}, "notes_on_the_results": {"cautions": ["In this cell, halving or doubling the Gaussian changes the value at 100 K by 19%."]}}, "run_times": ["r²SCAN+rVV10 relaxation, perturbation theory and Allen–Feldman sums in our DFT code (99 atoms): 523 s on 16 vCPUs (AMD EPYC)."]}